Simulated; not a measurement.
{"material": "RuSb", "structure_type": "space group Pnma", "space_group": "Pnma (62)", "method": "Plane-wave PAW DFT, on a perfect, fully ordered crystal. r²SCAN, PBEsol and RPBE each relaxed it at 0 K within its space group, and searched its primitive cell for a lower electronic or magnetic state. Each keeps its own lattice. The main method is r²SCAN, whose lattice and moments any further method takes, with no such search. Spin–orbit coupling is left out unless it's named. Each film or square line is a flawless single crystal at 295 K, with the bulk's bands, and with walls that are assumed to scatter every electron diffusely. Grain boundaries, liners, surface states and confinement are left out, so the narrowest widths only show that model's limit. It's solved in the relaxation-time approximation, in which each state takes the transport time of the nearest patch of the Fermi surface in the bulk's full Boltzmann solution for scattering by phonons. A mean is over 192 evenly spread orientations, as for long grains in series.", "lab_check": "This model passed its lab check on elemental metals' films. With diffuse faces the main method differed from 16 measured rises in resistivity of thin single-crystal films, of 6 elemental metals and nearly all from one laboratory, by 39% on average (12 too low), where our limit for passing is 50%, and gave about half of the one magnet's. It differed from 12 less certain values by a factor of 1.5 on average. An earlier study of this model missed a stricter limit on more films. Lines are unchecked. No compound has a firm check.", "conventional_cell_by_method": {"r²SCAN": {"a_A": 5.8756, "b_A": 3.821, "c_A": 6.5948}, "PBEsol": {"a_A": 5.8366, "b_A": 3.8247, "c_A": 6.5008}, "RPBE": {"a_A": 5.9299, "b_A": 3.8952, "c_A": 6.6477}}, "primitive_cell_in_r²SCAN": {"vectors_A": [[5.8756, 0.0, 0.0], [0.0, 3.821, 0.0], [0.0, 0.0, 6.5948]], "fractional_sites": [["Ru", 0.0048, 0.25, 0.2074], ["Ru", 0.4952, 0.75, 0.7074], ["Ru", 0.9952, 0.75, 0.7926], ["Ru", 0.5048, 0.25, 0.2926], ["Sb", 0.2004, 0.25, 0.5827], ["Sb", 0.2996, 0.75, 0.0827], ["Sb", 0.7996, 0.75, 0.4173], ["Sb", 0.7004, 0.25, 0.9173]]}, "largest_difference_from_a_fuller_solution_on_the_Cartesian_axes_at_5_to_20_nm_percent": {"r²SCAN": 2.8, "PBEsol": 1.7, "RPBE": 2.3, "r²SCAN with spin–orbit coupling": 2.7}, "widths_nm": [2, 3, 4, 5, 7, 10, 15, 20, 30, 50], "mean_resistivity_uohm_cm": {"r²SCAN": {"bulk": 67.8, "film": [103.0, 91.4, 85.3, 81.6, 77.4, 74.4, 72.0, 70.9, 69.9, 69.0], "line": [137.0, 114.0, 102.0, 94.7, 86.6, 80.7, 76.2, 74.0, 71.9, 70.2]}, "PBEsol": {"bulk": 72.7, "film": [108.0, 96.2, 90.2, 86.5, 82.3, 79.3, 77.0, 75.9, 74.8, 74.0], "line": [142.0, 118.0, 106.0, 99.5, 91.5, 85.6, 81.1, 79.0, 76.8, 75.2]}, "RPBE": {"bulk": 80.4, "film": [117.0, 104.0, 98.1, 94.3, 90.1, 87.0, 84.7, 83.6, 82.5, 81.6], "line": [151.0, 127.0, 115.0, 108.0, 99.4, 93.4, 88.9, 86.7, 84.6, 82.9]}, "r²SCAN with spin–orbit coupling": {"bulk": 72.0, "film": [109.0, 96.3, 90.0, 86.2, 81.9, 78.7, 76.3, 75.2, 74.1, 73.2], "line": [143.0, 119.0, 107.0, 99.6, 91.3, 85.2, 80.6, 78.4, 76.2, 74.5]}}, "least_and_most_of_the_orientations_tried_in_r²SCAN_uohm_cm": {"film": {"5 nm": [40.9, 118.0], "10 nm": [38.1, 107.0], "20 nm": [36.8, 101.0]}, "line": {"5 nm": [47.1, 138.0], "10 nm": [41.1, 117.0], "20 nm": [38.2, 106.0]}}, "by_top_face_in_r²SCAN_uohm_cm": {"(001), with the current along [010]": {"film": {"5 nm": 42.1, "10 nm": 38.6, "20 nm": 37.1}, "line": {"5 nm": 47.1, "10 nm": 41.1, "20 nm": 38.2}}, "(001), with the current at right angles to [010]": {"film": {"5 nm": 117.0, "10 nm": 106.0, "20 nm": 101.0}, "line": {"5 nm": 136.0, "10 nm": 116.0, "20 nm": 106.0}}, "(100), with the current along [010]": {"film": {"5 nm": 40.9, "10 nm": 38.1, "20 nm": 36.8}, "line": {"5 nm": 47.1, "10 nm": 41.1, "20 nm": 38.3}}, "(100), with the current at right angles to [010]": {"film": {"5 nm": 87.6, "10 nm": 78.9, "20 nm": 75.1}, "line": {"5 nm": 102.0, "10 nm": 85.9, "20 nm": 78.5}}, "(010), with the current along [100]": {"film": {"5 nm": 115.0, "10 nm": 106.0, "20 nm": 101.0}, "line": {"5 nm": 136.0, "10 nm": 116.0, "20 nm": 106.0}}, "(010), with the current at right angles to [100]": {"film": {"5 nm": 85.4, "10 nm": 78.6, "20 nm": 75.0}, "line": {"5 nm": 102.0, "10 nm": 85.9, "20 nm": 78.5}}, "(110), with the current along [001]": {"film": {"5 nm": 86.9, "10 nm": 79.0, "20 nm": 75.2}, "line": {"5 nm": 102.0, "10 nm": 86.2, "20 nm": 78.7}}, "(110), with the current at right angles to [001]": {"film": {"5 nm": 95.9, "10 nm": 86.6, "20 nm": 82.2}, "line": {"5 nm": 112.0, "10 nm": 94.3, "20 nm": 86.0}}, "(101), with the current along [010]": {"film": {"5 nm": 41.2, "10 nm": 38.3, "20 nm": 36.9}, "line": {"5 nm": 47.2, "10 nm": 41.1, "20 nm": 38.2}}, "(101), with the current at right angles to [010]": {"film": {"5 nm": 91.5, "10 nm": 86.8, "20 nm": 84.6}, "line": {"5 nm": 107.0, "10 nm": 94.7, "20 nm": 88.5}}, "(011), with the current along [100]": {"film": {"5 nm": 118.0, "10 nm": 107.0, "20 nm": 101.0}, "line": {"5 nm": 138.0, "10 nm": 117.0, "20 nm": 106.0}}, "(011), with the current at right angles to [100]": {"film": {"5 nm": 79.2, "10 nm": 70.4, "20 nm": 66.3}, "line": {"5 nm": 92.0, "10 nm": 76.4, "20 nm": 69.2}}, "(111), with the current along [1-10]": {"film": {"5 nm": 95.9, "10 nm": 86.5, "20 nm": 82.2}, "line": {"5 nm": 112.0, "10 nm": 94.4, "20 nm": 86.0}}, "(111), with the current at right angles to [1-10]": {"film": {"5 nm": 82.8, "10 nm": 75.1, "20 nm": 71.5}, "line": {"5 nm": 96.8, "10 nm": 81.9, "20 nm": 74.8}}}, "mean_resistivity_of_a_10_nm_line": {"range_across_methods_as_percent_of_their_mean": 15.0, "over_copper's_in_the_same_functional": {"r²SCAN": 9.94, "PBEsol": 10.7, "RPBE": 10.8, "r²SCAN with spin–orbit coupling": 10.5}}, "mean_resistivity_of_a_5_nm_line": {"range_across_methods_as_percent_of_their_mean": 13.0, "over_copper's_in_the_same_functional": {"r²SCAN": 6.52, "PBEsol": 6.93, "RPBE": 6.97, "r²SCAN with spin–orbit coupling": 6.86}}, "run_times": ["r²SCAN relaxation of the crystal, with a search for lower electronic states, in the DFT code (8 atoms): 89 s on 32 vCPUs (AMD EPYC).", "PBEsol relaxation of the crystal, with a search for lower electronic states, in the DFT code (8 atoms): 107 s on 32 vCPUs (Intel Xeon).", "RPBE relaxation of the crystal, with a search for lower electronic states, in the DFT code (8 atoms): 121 s on 32 vCPUs (AMD EPYC 9755).", "r²SCAN phonons and phonon-limited resistivity, in the DFT code (8 atoms): 875 s on 32 vCPUs (AMD EPYC).", "PBEsol phonons and phonon-limited resistivity, in the DFT code (8 atoms): 2,216 s on 32 vCPUs (Intel Xeon).", "RPBE phonons and phonon-limited resistivity, in the DFT code (8 atoms): 1,176 s on 32 vCPUs (AMD EPYC 9755).", "r²SCAN with spin–orbit coupling phonons and phonon-limited resistivity, in the DFT code (8 atoms): 6,118 s on 32 vCPUs (AMD EPYC)."]}